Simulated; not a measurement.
{"formula": "RbEuP4O12", "space_group": "P2_1/c", "property": "magnetic ordering temperature, exchange couplings and magnons", "method": {"name": "r²SCAN+U (U = 5.4 eV on Eu) linear response, with a classical Monte Carlo", "program": "The DFT code and UppASD 6.0.2", "known_error": "Our tests had too few crystals with such spins to give its error."}, "notes": ["These values belong to the calculated collinear order, which may well not be the real one, and another order would have others.", "The spins are turned slightly, with all the electrons free to relax, and the energy is mapped on E = −Σ J e·e over pairs of unit vectors, so a positive J favours parallel spins.", "The response is on a k-mesh of 24 points, with 732 empty bands and a smearing of 0.05 eV.", "The Curie–Weiss temperature is much rougher than an ordering temperature, and can have the wrong sign where couplings compete.", "With the same couplings, quantum spins S would have mean-field and Curie–Weiss temperatures (S + 1)/S times as large as these classical ones.", "The model leaves out the spins' dipolar energy, which matters where they order at a few kelvin.", "With a U the couplings and magnons may still be too strong. Classical spins order too low, which can hide that in the temperature.", "The remaining notes are on the crystal's structure and ground state.", "r²SCAN puts Eu's filled 4f levels too high, which narrows the gap of a compound of divalent Eu or closes it, and its volume can be 5% too small. It also binds trivalent Eu too weakly, by about 0.6 eV for each Eu atom beyond its usual error, in our test against measurement.", "Beside the open 4f shell of trivalent Ce, Eu or Yb, the gap in r²SCAN usually opens at the 4f levels, and was 4 to 8 times too narrow in our tests on five oxides.", "r²SCAN can choose the wrong magnetic order, or give one to a crystal that really has none."], "caution": "Some of these results are doubtful; see the notes after them.", "structure": {"cell": {"a": 10.435, "b": 8.991, "c": 12.853, "beta": 124.84}, "sites": [["Rb", "4e", 0.241, 0.0654, 0.044], ["Eu", "4e", 0.316, 0.7264, 0.8156], ["P", "4e", 0.0241, 0.0261, 0.275], ["P", "4e", 0.1983, 0.6054, 0.0212], ["P", "4e", 0.3212, 0.1726, 0.362], ["P", "4e", 0.3843, 0.0943, 0.7397], ["O", "4e", 0.0389, 0.546, 0.8963], ["O", "4e", 0.0676, 0.5838, 0.713], ["O", "4e", 0.1333, 0.5948, 0.3053], ["O", "4e", 0.1531, 0.1562, 0.3385], ["O", "4e", 0.1625, 0.7084, 0.0922], ["O", "4e", 0.2628, 0.0508, 0.5946], ["O", "4e", 0.2749, 0.2081, 0.7522], ["O", "4e", 0.3017, 0.6586, 0.9841], ["O", "4e", 0.3656, 0.0326, 0.3282], ["O", "4e", 0.422, 0.5373, 0.3229], ["O", "4e", 0.4248, 0.2427, 0.4886], ["O", "4e", 0.4837, 0.6788, 0.7455]], "relaxed_in": "r²SCAN", "starting_structure": "a calculated one from the Materials Project"}, "values": {"curie_temperature_K": null}, "ground_state": {"method": "r²SCAN", "program": "dft", "energy_above_hull_meV_per_atom": 0, "magnetic_order": "ferromagnetic", "kind_of_order_is_decided_in_this_method": false}, "notes_on_the_results": {"notes": ["None of the figures below is given as a value, since its Eu has the moment of the trivalent ion, whose real orbital moment cancels its spin, so that the real crystal may lack the model's spins on Eu.", "In this calculation it is an insulator. Its spins are Eu 6.00 μB, with what they induce around them.", "The chief couplings in meV, each with the first atom's number of such neighbours: Eu–Eu +0.01 (1 at 5.74 Å), −0.02 (2 at 7.34 Å).", "All of one atom's couplings add up to: Eu −0.01 meV. The model fades them out between 7 and 14 Å, and each sum is of the faded ones, though the chief couplings are given whole. Couplings that aren't listed change these sums markedly.", "Cooled in UppASD, the model ends in another collinear order, 0.04 meV per spin below this order. In that state the Eu–Eu pairs at 7.34 Å that are parallel in this order have a mean cosine of −1.00, and the Eu–Eu pairs at 8.51 Å that are parallel in this order have a mean cosine of −1.00.", "In a classical Monte Carlo (UppASD) the cooled state orders at 0.14 K, against 0.22 K in mean field. That state isn't the collinear order that was calculated. Couplings from small turns may not hold so far from the calculated order, so they suggest only that turning some spins would lower it. The Curie–Weiss temperature is −0.06 K for these classical spins.", "In our tests this response put near neighbours' couplings up to about 4 meV too far in favour of the order that it started from. With couplings as weak as these, that can decide whether the order is stable, and raise its temperature and its magnons' energies and speeds.", "The remaining notes are on the crystal's structure and ground state.", "Its Eu has a moment of about 6 μB, which marks it as trivalent, or nearly so. The real trivalent ion has no moment in its ground state, since its orbital moment, which is left out here, cancels its spin. r²SCAN also puts its one empty majority-spin 4f level at or just above the Fermi level, which closes any real gap or makes it far too narrow.", "The magnetic order is undecided, since the lowest states are too close to rank with confidence."]}, "run_times": {"this_property": ["r²SCAN+U single point (72 atoms, 3×3×3 k-mesh, spin-polarised, light settings): 41 s on 16 vCPUs (AMD EPYC).", "r²SCAN+U single point with exchange couplings (72 atoms, 24 k-points, spin-polarised): 28 min on 32 vCPUs (Intel Xeon).", "UppASD, classical Heisenberg Monte Carlo temperature scan with the model's ground state (4 spins and 90 couplings per cell, supercells of some thousands of spins): 20 s on 16 vCPUs (Intel Xeon).", "Together these used 15 vCPU-hours."]}}